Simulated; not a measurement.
{"formula": "Rb2Bi2(SeO3)3F2", "space_group": "Cm", "property": "barrier to an ion's migration", "of": {"ion": "Rb", "charge": 1, "mechanism": "vacancy", "path": "the easiest"}, "method": {"name": "r²SCAN in a supercell, on paths from nudged elastic bands in the learned potential PET-MAD", "program": "The DFT code, with UPET 0.3.1 and ASE 3.30 for the paths", "known_error": ""}, "notes": ["The barrier is the least energy, above the lowest form of one isolated vacancy, at which the hops that were found join into an endless path. The energy to make the vacancy, its binding to other defects, and zero-point motion are left out.", "The supercell has 72 atoms and repeats every 9.8 Å, with the crystal's lattice held. The vacancy is made by removing Rb⁺, against a uniform background charge, so no polaron goes with it.", "The potential's own figures and the size corrections come from structures that the learned potential PET-MAD relaxed and DFT didn't. The potential was trained on r²SCAN, and has no notion of charge.", "Each energy has its own size correction, for the strain between the defect and its periodic copies, which the potential finds in a cell of 288 atoms.", "An element's sites are numbered in the order in which the structure lists them.", "The search follows a limited number of forms and hops, and can miss a lower path.", "Fixed settings of the search for hops, unless a run says otherwise: BFGS relaxes the defect's forms to 0.015 eV/Å or for 150 steps, whichever comes first. Each hop is first relaxed halfway along, in up to 5 of the roomiest ways past the atoms in between. Only hops that may bear on a barrier, and a few more, get a band, by one of those ways. Another way gets one only if its middle lies below that band's top, so a lower way can be missed. A band starts with 5 to 9 images between its ends, and has springs of 1 eV/Å² and the improved tangent. FIRE moves it to 0.3 eV/Å or for 25 steps, and then, with its top image climbing and looser limits for the others, to 0.04 eV/Å or for 80 steps. A band that passes a resting place is split there. A top image that hasn't settled is then moved on its own, by BFGS. A hop is given up if its ends relax to other places, if over 0.12 eV/Å is left on its top image, or if an atom jumps over 2.2 Å between images. In a larger cell BFGS relaxes each form and saddle to 0.01 eV/Å or for 110 steps, with a saddle kept from moving along its unstable mode, or along its band if none is found. It counts as lost there if its fastest atom's distance to one of its 4 nearest neighbours changes by over 0.3 Å. Any band still running 120 minutes into the search is stopped, and so is any relaxation at 180 minutes.", "Fixed settings of the denser bands in PET-MAD: up to 12 hops that still have no saddle, and may decide the easiest path or the barrier that was asked for, get such bands from two starts, and keep the lower. Those have 7 to 35 images between their ends, whatever number the run has set, and springs of 5 eV/Å². FIRE moves them whole for up to 250 steps, and only then do their top images climb, by BFGS. They are given up 220 minutes into the search, and in this potential the search's other two limits on time are 180 minutes longer than usual.", "Fixed settings of DFT's correction of a hop: it takes up to 10 quasi-Newton steps, which start from the potential's force constants and move no atom over 0.2 Å. They end once the next is predicted to change the energy by under 0.02 eV, or 0.06 after the last that is allowed, and that change is added. A saddle whose first forces reach 0.15 eV/Å (rms) is also tested by a step off it, if any step is left.", "The values leave out spin–orbit coupling.", "The remaining notes are on the crystal's structure and ground state.", "With spin–orbit coupling a gap in r²SCAN is usually too narrow, so it needn't be nearer the real one than the gap without."], "caution": "Some of these results are doubtful; see the notes after them.", "structure": {"cell": {"a": 13.189, "b": 5.971, "c": 7.719, "beta": 92.91}, "sites": [["Rb", "2a", 0, 0, 0], ["Rb", "2a", 0.4246, 0, 0.3419], ["Bi", "2a", 0.1151, 0, 0.5226], ["Bi", "2a", 0.7115, 0, 0.1821], ["Se", "2a", 0.3088, 0, 0.8973], ["Se", "2a", 0.6117, 0, 0.7498], ["Se", "2a", 0.8432, 0, 0.5623], ["O", "2a", 0.1878, 0, 0.8135], ["O", "2a", 0.5843, 0, 0.9635], ["O", "2a", 0.9415, 0, 0.4246], ["O", "4b", 0.0378, 0.2849, 0.6683], ["O", "4b", 0.2723, 0.2842, 0.4775], ["O", "4b", 0.3092, 0.2237, 0.0357], ["F", "4b", 0.0973, 0.2522, 0.2669]], "relaxed_in": "r²SCAN", "starting_structure": "a measured one from the Crystallography Open Database"}, "values": {"barrier_eV": 0.91, "path_crosses_the_crystal": "along b", "hops_calculated_in_DFT": [{"between": "Rb2 and Rb1", "length_Å": 4.14, "saddle_above_the_lowest_form_eV": 0.91}], "energy_above_the_lowest_form_eV": {"Rb2": 0.0, "Rb1": 0.01}, "neighbours_of_the_moving_ion": {"at_the_limiting_saddle": "1 F at 2.54 Å and 3 O at 2.72 to 2.78 Å", "nearest_other_atom_there": "O at 3.26 Å", "nearest_F_there_had_they_not_moved": "2.05 Å", "nearest_F_when_it_is_on_its_lattice_site": "2 at 2.81 Å"}, "size_correction_in_the_barrier_eV": 0.02, "by_the_learned_potential_alone": {"barrier_eV": 0.84, "energies_along_the_limiting_hop_without_size_correction_eV": [0.01, 0.08, 0.28, 0.63, 0.82, 0.61, 0.31, 0.09, 0.0], "limiting_hop_bows_by_Å": 0.2}}, "ground_state": {"method": "r²SCAN", "program": "dft", "energy_above_hull_meV_per_atom": 0, "magnetic_order": "none"}, "notes_on_the_results": {"notes": ["As the potential relaxes it, without DFT, the vacancy is lowest at Rb1. It is 0.01 eV higher at Rb2.", "For the lowest vacancy and the other form, DFT's energy is that of a structure which the potential relaxed and DFT didn't, since DFT's forces on it were already small.", "On the potential's vacancy and saddle, r²SCAN found forces of 0.08 eV/Å (rms). Relaxing the saddle in r²SCAN moved atoms by up to 0.08 Å. That took 1 step for the saddle.", "Of 5 candidate hops, the potential has a finished band for each. With no correction for the cell's size, it has the limiting hop's top at 0.82 eV. The lowest hops that this calculation left to the potential are one from Rb2 to Rb1, of 6.07 Å in the ac plane, with its top at 2.39 eV; one from Rb2 to Rb1, of 5.93 Å, at 2.85 eV; one from Rb1 to Rb1, of 5.97 Å along b, at 2.90 eV.", "By the potential alone, on structures that it relaxed and with its size corrections, joining hops into one network in the ab plane takes 1.5 eV more than its own easiest path. The search tries no hop longer than 6.3 Å, and that network's highest hop is nearly that long, so it may have missed a lower path.", "Joining hops into one network in all three directions takes 2.93 eV, by a calculation that rests partly on structures which only the potential relaxed. The search tries no hop longer than 6.3 Å, and the 2.93 eV hop is nearly that long, so it may have missed a lower path.", "In the supercell the potential has 0.82 eV for the saddle that limits its own easiest path, and on the same structures, with no atom moved, a second potential, PET-OMat, has 0.77 eV.", "The remaining notes are on the crystal's structure and ground state.", "Without spin–orbit coupling, a wide gap in r²SCAN of an oxide of Bi is typically within about 10% of the measured edge of absorption."]}, "run_times": {"this_property": ["The learned potential PET-MAD, relaxations and nudged elastic bands for a vacancy's hops, then single points of the smaller cell in PET-OMat (71 atoms, at least 5 paths, minima and saddles relaxed again with 287 atoms): 8.1 min on 16 vCPUs (AMD EPYC).", "The learned potential PET-MAD, finite-difference Hessian to precondition DFT's steps, 3 runs (71 atoms): 82 to 84 s each on 4 vCPUs (AMD EPYC), summing to 4.2 min.", "r²SCAN single point, 4 runs (71 atoms, 1 k-point, charged cell): 24 to 31 s each on 4 vCPUs (AMD EPYC), summing to 1.9 min.", "Together these used 2.5 vCPU-hours."]}}